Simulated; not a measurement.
{"material": "amorphous Al₀.₉Ba₀.₁O₁.₀₅N₀.₂₆ on GaN", "family": "amorphous insulators on GaN and silicon carbide", "design": {"channel": "GaN", "host": "Al", "guest": "Ba", "share": 0.1, "nitrogen": 0.2}, "what": "one periodic stack of amorphous Al₀.₉Ba₀.₁O₁.₀₅N₀.₂₆ and GaN(0001), with two interfaces", "formula": "Al51Ba6Ga120H18N137O66", "method": "Quenched from the melt with the learned potential PET-MAD, and partly relaxed in r²SCAN with the channel's inner planes held. The barriers use this stack's line-up, HSE06 edges for the channel, and dielectric-dependent PBE0 edges for the vibrating glass. The channel is two mirrored halves, whose backs are capped with hydrogen and face each other across a gap.", "check_against_measurements": {"summary": "Barriers for holes were compared with 18 photoemission values from three groups, mostly of simple oxides on GaN. A change of insulator within one group's values was 0.63 eV off, against 1.03 eV for predicting no change, but among the metal oxides alone it was hardly better than predicting no change. Barriers for electrons failed the same check (1.6 eV off, no better than no change), and oxynitrides, the interface's own dipole and the other properties are unchecked.", "properties": {"barrier for holes": {"bar": "missed, with an error in a change of 0.63 eV, where 0.5 was allowed and predicting no change gives 1.03", "least_change_taken_as_resolved": "0.65 eV"}}, "failed": {"barrier for electrons": "an error in a change of 1.63 eV, against a bar of 0.50 and 1.60 for predicting no change"}}, "known_limit": "Against 12 measured cases on GaN and SiC, ten of this method's conduction edges were within about 0.8 eV, as often high as low. MgO's was about 3 eV too low, and that of an oxide of Al and Ti 1.5 eV too high. So a change in the barrier for electrons between insulators was no better than predicting none.", "caveats": ["By our own rule, a cell is partly crystallised if its cations' strongest Bragg peak is over half a perfect crystal's. Glassy ones have 0.15 to 0.4 of it, and some lie between.", "The hybrid's gaps of these glasses can miss those of real films by about 2 eV either way. Silica's is 9.9 eV against a measured 8.9 (Afanas'ev and Stesmans, 2000), and MgO's barriers on GaN are 2.3 eV for holes and 0.1 for electrons, against a measured 1.2 and 2.8 (Supardan and colleagues, 2019)."], "against_photoemission": "This very pair wasn't compared. In the check's Al₂O₃ on GaN, the insulator's conduction edge over the channel's valence edge is 0.13 eV above the median of 3 series of measurements (whose values span 0.8 eV), and the barrier for holes is within 0.1 eV of the median of 2 series of measurements (whose values span 0.8 eV). Nitrogen moves the valence edge, and this design may miss by another amount.", "quench_ps": 13.8, "partly_crystallised": false, "strongest_bragg_peak_of_the_cations": 0.194, "barriers_ev": {"electrons": 2.488, "holes": -0.224}, "r2scan_gap_at_one_k_point_ev": 1.334, "largest_force_left_ev_angstrom": 0.08, "structure_from_learned_potential": {"lattice_angstrom": [[9.567, 5.524, 0.0], [-9.567, 5.524, 0.0], [0.0, 0.0, 49.017]], "sites_fractional": [["Ga", 0.0029, 0.5039, 0.5689], ["Ga", 0.1736, 0.832, 0.5697], ["Ga", 0.0063, 0.9936, 0.5741], ["Ga", 0.177, 0.3311, 0.5708], ["Ga", 0.3382, 0.6668, 0.5717], ["Ga", 0.3364, 0.1665, 0.5734], ["Ga", 0.5065, 0.5021, 0.5748], ["Ga", 0.6697, 0.83, 0.5733], ["Ga", 0.5077, 0.9973, 0.57], ["Ga", 0.6672, 0.3341, 0.5694], ["Ga", 0.834, 0.6637, 0.5731], ["Ga", 0.8369, 0.1764, 0.5782], ["N", 0.1739, 0.6654, 0.5578], ["N", 0.3407, 0.0025, 0.5588], ["N", 0.1677, 0.1591, 0.5589], ["N", 0.3412, 0.5029, 0.5592], ["N", 0.5046, 0.8296, 0.5586], ["N", 0.4994, 0.3339, 0.5591], ["N", 0.6703, 0.6661, 0.5594], ["N", 0.8388, 0.0046, 0.5637], ["N", 0.6733, 0.1677, 0.5598], ["N", 0.8338, 0.5006, 0.5578], ["N", 0.0025, 0.8282, 0.5595], ["N", 0.0047, 0.3335, 0.5603], ["Ga", 0.1682, 0.6665, 0.5183], ["Ga", 0.3345, 0.0015, 0.5191], ["Ga", 0.1668, 0.1649, 0.5194], ["Ga", 0.3351, 0.5007, 0.5194], ["Ga", 0.5004, 0.8321, 0.5189], ["Ga", 0.4988, 0.3337, 0.5195], ["Ga", 0.6665, 0.6659, 0.5198], ["Ga", 0.8345, 0.0015, 0.5211], ["Ga", 0.6687, 0.167, 0.5195], ["Ga", 0.8331, 0.501, 0.5185], ["Ga", 0.9995, 0.8325, 0.5195], ["Ga", 0.9999, 0.332, 0.5199], ["N", 0.0, 0.5, 0.5064], ["N", 0.1667, 0.8333, 0.5064], ["N", 0.0, 0.0, 0.5064], ["N", 0.1667, 0.3333, 0.5064], ["N", 0.3333, 0.6667, 0.5064], ["N", 0.3333, 0.1667, 0.5064], ["N", 0.5, 0.5, 0.5064], ["N", 0.6667, 0.8333, 0.5064], ["N", 0.5, 0.0, 0.5064], ["N", 0.6667, 0.3333, 0.5064], ["N", 0.8333, 0.6667, 0.5064], ["N", 0.8333, 0.1667, 0.5064], ["Ga", 0.0, 0.5, 0.4664], ["Ga", 0.1667, 0.8333, 0.4664], ["Ga", 0.0, 0.0, 0.4664], ["Ga", 0.1667, 0.3333, 0.4664], ["Ga", 0.3333, 0.6667, 0.4664], ["Ga", 0.3333, 0.1667, 0.4664], ["Ga", 0.5, 0.5, 0.4664], ["Ga", 0.6667, 0.8333, 0.4664], ["Ga", 0.5, 0.0, 0.4664], ["Ga", 0.6667, 0.3333, 0.4664], ["Ga", 0.8333, 0.6667, 0.4664], ["Ga", 0.8333, 0.1667, 0.4664], ["N", 0.1667, 0.6667, 0.4534], ["N", 0.3333, 1.0, 0.4534], ["N", 0.1667, 0.1667, 0.4534], ["N", 0.3333, 0.5, 0.4534], ["N", 0.5, 0.8333, 0.4534], ["N", 0.5, 0.3333, 0.4534], ["N", 0.6667, 0.6667, 0.4534], ["N", 0.8333, 1.0, 0.4534], ["N", 0.6667, 0.1667, 0.4534], ["N", 0.8333, 0.5, 0.4534], ["N", 0.0, 0.8333, 0.4534], ["N", 1.0, 0.3333, 0.4534], ["Ga", 0.1667, 0.6667, 0.4135], ["Ga", 0.3333, 1.0, 0.4135], ["Ga", 0.1667, 0.1667, 0.4135], ["Ga", 0.3333, 0.5, 0.4135], ["Ga", 0.5, 0.8333, 0.4135], ["Ga", 0.5, 0.3333, 0.4135], ["Ga", 0.6667, 0.6667, 0.4135], ["Ga", 0.8333, 1.0, 0.4135], ["Ga", 0.6667, 0.1667, 0.4135], ["Ga", 0.8333, 0.5, 0.4135], ["Ga", 0.0, 0.8333, 0.4135], ["Ga", 1.0, 0.3333, 0.4135], ["N", 0.0, 0.5, 0.4004], ["N", 0.1667, 0.8333, 0.4004], ["N", 0.0, 0.0, 0.4004], ["N", 0.1667, 0.3333, 0.4004], ["N", 0.3333, 0.6667, 0.4004], ["N", 0.3333, 0.1667, 0.4004], ["N", 0.5, 0.5, 0.4004], ["N", 0.6667, 0.8333, 0.4004], ["N", 0.5, 0.0, 0.4004], ["N", 0.6667, 0.3333, 0.4004], ["N", 0.8333, 0.6667, 0.4004], ["N", 0.8333, 0.1667, 0.4004], ["Ga", 0.0, 0.5, 0.3605], ["Ga", 0.1667, 0.8333, 0.3605], ["Ga", 0.0, 0.0, 0.3605], ["Ga", 0.1667, 0.3333, 0.3605], ["Ga", 0.3333, 0.6667, 0.3605], ["Ga", 0.3333, 0.1667, 0.3605], ["Ga", 0.5, 0.5, 0.3605], ["Ga", 0.6667, 0.8333, 0.3605], ["Ga", 0.5, 0.0, 0.3605], ["Ga", 0.6667, 0.3333, 0.3605], ["Ga", 0.8333, 0.6667, 0.3605], ["Ga", 0.8333, 0.1667, 0.3605], ["N", 0.1667, 0.6667, 0.3474], ["N", 0.3333, 1.0, 0.3474], ["N", 0.1667, 0.1667, 0.3474], ["N", 0.3333, 0.5, 0.3474], ["N", 0.5, 0.8333, 0.3474], ["N", 0.5, 0.3333, 0.3474], ["N", 0.6667, 0.6667, 0.3474], ["N", 0.8333, 1.0, 0.3474], ["N", 0.6667, 0.1667, 0.3474], ["N", 0.8333, 0.5, 0.3474], ["N", 0.0, 0.8333, 0.3474], ["N", 1.0, 0.3333, 0.3474], ["H", 0.3333, 1.0, 0.3266], ["H", 0.1667, 0.1667, 0.3266], ["H", 0.3333, 0.5, 0.3266], ["H", 0.5, 0.8333, 0.3266], ["H", 0.6667, 0.6667, 0.3266], ["H", 0.6667, 0.1667, 0.3266], ["H", 0.8333, 0.5, 0.3266], ["H", 0.0, 0.8333, 0.3266], ["H", 1.0, 0.3333, 0.3266], ["Ga", 0.9986, 0.5058, 0.0075], ["Ga", 0.1699, 0.8381, 0.9999], ["Ga", 0.0088, 0.0077, 0.9996], ["Ga", 0.1464, 0.3287, 0.0009], ["Ga", 0.3276, 0.665, 0.9977], ["Ga", 0.3302, 0.1668, 0.0054], ["Ga", 0.4888, 0.4916, 0.0016], ["Ga", 0.6558, 0.8201, 0.9976], ["Ga", 0.5045, 0.9985, 0.9969], ["Ga", 0.6551, 0.325, 0.9975], ["Ga", 0.8397, 0.6783, 0.9993], ["Ga", 0.8533, 0.1753, 0.9992], ["N", 0.1665, 0.6719, 0.0136], ["N", 0.3374, 0.0026, 0.0127], ["N", 0.1675, 0.1746, 0.0149], ["N", 0.3218, 0.4955, 0.0128], ["N", 0.4985, 0.8295, 0.0126], ["N", 0.4974, 0.3321, 0.015], ["N", 0.664, 0.66, 0.0125], ["N", 0.8304, 0.9931, 0.0101], ["N", 0.6751, 0.167, 0.0101], ["N", 0.8264, 0.501, 0.0101], ["N", 0.0048, 0.8378, 0.0139], ["N", 0.9957, 0.343, 0.0176], ["Ga", 0.1693, 0.669, 0.0537], ["Ga", 0.3345, 0.9993, 0.0531], ["Ga", 0.1661, 0.1677, 0.0542], ["Ga", 0.3312, 0.4998, 0.0526], ["Ga", 0.5004, 0.8329, 0.0521], ["Ga", 0.5005, 0.3342, 0.0541], ["Ga", 0.6665, 0.6667, 0.0526], ["Ga", 0.8321, 0.998, 0.0517], ["Ga", 0.6679, 0.1661, 0.0513], ["Ga", 0.8301, 0.4999, 0.0529], ["Ga", 0.0011, 0.8341, 0.0531], ["Ga", 0.9996, 0.333, 0.0557], ["N", 0.0, 0.5, 0.066], ["N", 0.1667, 0.8333, 0.066], ["N", 0.0, 0.0, 0.066], ["N", 0.1667, 0.3333, 0.066], ["N", 0.3333, 0.6667, 0.066], ["N", 0.3333, 0.1667, 0.066], ["N", 0.5, 0.5, 0.066], ["N", 0.6667, 0.8333, 0.066], ["N", 0.5, 0.0, 0.066], ["N", 0.6667, 0.3333, 0.066], ["N", 0.8333, 0.6667, 0.066], ["N", 0.8333, 0.1667, 0.066], ["Ga", 0.0, 0.5, 0.106], ["Ga", 0.1667, 0.8333, 0.106], ["Ga", 0.0, 0.0, 0.106], ["Ga", 0.1667, 0.3333, 0.106], ["Ga", 0.3333, 0.6667, 0.106], ["Ga", 0.3333, 0.1667, 0.106], ["Ga", 0.5, 0.5, 0.106], ["Ga", 0.6667, 0.8333, 0.106], ["Ga", 0.5, 0.0, 0.106], ["Ga", 0.6667, 0.3333, 0.106], ["Ga", 0.8333, 0.6667, 0.106], ["Ga", 0.8333, 0.1667, 0.106], ["N", 0.1667, 0.6667, 0.119], ["N", 0.3333, 1.0, 0.119], ["N", 0.1667, 0.1667, 0.119], ["N", 0.3333, 0.5, 0.119], ["N", 0.5, 0.8333, 0.119], ["N", 0.5, 0.3333, 0.119], ["N", 0.6667, 0.6667, 0.119], ["N", 0.8333, 1.0, 0.119], ["N", 0.6667, 0.1667, 0.119], ["N", 0.8333, 0.5, 0.119], ["N", 0.0, 0.8333, 0.119], ["N", 1.0, 0.3333, 0.119], ["Ga", 0.1667, 0.6667, 0.159], ["Ga", 0.3333, 1.0, 0.159], ["Ga", 0.1667, 0.1667, 0.159], ["Ga", 0.3333, 0.5, 0.159], ["Ga", 0.5, 0.8333, 0.159], ["Ga", 0.5, 0.3333, 0.159], ["Ga", 0.6667, 0.6667, 0.159], ["Ga", 0.8333, 1.0, 0.159], ["Ga", 0.6667, 0.1667, 0.159], ["Ga", 0.8333, 0.5, 0.159], ["Ga", 0.0, 0.8333, 0.159], ["Ga", 1.0, 0.3333, 0.159], ["N", 0.0, 0.5, 0.172], ["N", 0.1667, 0.8333, 0.172], ["N", 0.0, 0.0, 0.172], ["N", 0.1667, 0.3333, 0.172], ["N", 0.3333, 0.6667, 0.172], ["N", 0.3333, 0.1667, 0.172], ["N", 0.5, 0.5, 0.172], ["N", 0.6667, 0.8333, 0.172], ["N", 0.5, 0.0, 0.172], ["N", 0.6667, 0.3333, 0.172], ["N", 0.8333, 0.6667, 0.172], ["N", 0.8333, 0.1667, 0.172], ["Ga", 0.0, 0.5, 0.2119], ["Ga", 0.1667, 0.8333, 0.2119], ["Ga", 0.0, 0.0, 0.2119], ["Ga", 0.1667, 0.3333, 0.2119], ["Ga", 0.3333, 0.6667, 0.2119], ["Ga", 0.3333, 0.1667, 0.2119], ["Ga", 0.5, 0.5, 0.2119], ["Ga", 0.6667, 0.8333, 0.2119], ["Ga", 0.5, 0.0, 0.2119], ["Ga", 0.6667, 0.3333, 0.2119], ["Ga", 0.8333, 0.6667, 0.2119], ["Ga", 0.8333, 0.1667, 0.2119], ["N", 0.1667, 0.6667, 0.225], ["N", 0.3333, 1.0, 0.225], ["N", 0.1667, 0.1667, 0.225], ["N", 0.3333, 0.5, 0.225], ["N", 0.5, 0.8333, 0.225], ["N", 0.5, 0.3333, 0.225], ["N", 0.6667, 0.6667, 0.225], ["N", 0.8333, 1.0, 0.225], ["N", 0.6667, 0.1667, 0.225], ["N", 0.8333, 0.5, 0.225], ["N", 0.0, 0.8333, 0.225], ["N", 1.0, 0.3333, 0.225], ["H", 0.3333, 1.0, 0.2458], ["H", 0.1667, 0.1667, 0.2458], ["H", 0.3333, 0.5, 0.2458], ["H", 0.5, 0.8333, 0.2458], ["H", 0.6667, 0.6667, 0.2458], ["H", 0.6667, 0.1667, 0.2458], ["H", 0.8333, 0.5, 0.2458], ["H", 0.0, 0.8333, 0.2458], ["H", 1.0, 0.3333, 0.2458], ["Al", 0.8409, 0.4085, 0.6223], ["N", 0.2043, 0.3258, 0.6086], ["Ba", 0.5672, 0.8488, 0.9018], ["O", 0.8553, 0.03, 0.6908], ["O", 0.2372, 0.344, 0.8818], ["Ba", 0.7757, 0.5422, 0.8761], ["O", 0.2954, 0.3916, 0.7627], ["O", 0.4415, 0.4551, 0.9643], ["Al", 0.2787, 0.0276, 0.759], ["O", 0.5617, 0.2852, 0.6558], ["Al", 0.9032, 0.8111, 0.8314], ["Al", 0.3551, 0.9905, 0.6199], ["N", 0.4113, 0.3648, 0.7044], ["Al", 0.5314, 0.3838, 0.9435], ["O", 0.2747, 0.8414, 0.704], ["Al", 0.1703, 0.2619, 0.8506], ["Ba", 0.2624, 0.5827, 0.7902], ["O", 0.9594, 0.3147, 0.7965], ["N", 0.6256, 0.5728, 0.6664], ["N", 0.7478, 0.1919, 0.8481], ["O", 0.6745, 0.0758, 0.6643], ["O", 0.2987, 0.1308, 0.7293], ["Al", 0.4535, 0.5223, 0.6834], ["Al", 0.2192, 0.9031, 0.6727], ["O", 0.5536, 0.9059, 0.7121], ["Al", 0.9574, 0.196, 0.7094], ["O", 0.5522, 0.9237, 0.8112], ["Al", 0.5351, 0.747, 0.7269], ["O", 0.1912, 0.1148, 0.8484], ["O", 0.6974, 0.9214, 0.8562], ["Al", 0.1261, 0.4139, 0.676], ["O", 0.8753, 0.6069, 0.7526], ["Al", 0.9744, 0.0104, 0.6672], ["N", 0.3127, 0.6547, 0.9599], ["O", 0.0836, 0.8502, 0.8248], ["Ba", 0.3214, 0.0544, 0.8914], ["Al", 0.5974, 0.0917, 0.8268], ["O", 0.6797, 0.3998, 0.7078], ["O", 0.9835, 0.4997, 0.8412], ["O", 0.6751, 0.3616, 0.6072], ["Al", 0.7602, 0.4424, 0.7404], ["O", 0.4161, 0.3052, 0.9159], ["O", 0.4445, 0.5785, 0.9142], ["O", 0.0629, 0.9409, 0.9151], ["O", 0.8004, 0.3119, 0.7497], ["O", 0.0549, 0.9749, 0.6113], ["O", 0.9304, 0.293, 0.6821], ["O", 0.2763, 0.377, 0.8228], ["N", 0.1599, 0.0447, 0.673], ["N", 0.5102, 0.5001, 0.6145], ["Al", 0.6769, 0.6829, 0.6323], ["Al", 0.0579, 0.6942, 0.7596], ["Ba", 0.8729, 0.8724, 0.7575], ["N", 0.3757, 0.5984, 0.713], ["O", 0.6342, 0.7997, 0.6106], ["Al", 0.9184, 0.3231, 0.8309], ["O", 0.9908, 0.5502, 0.6052], ["O", 0.6909, 0.7714, 0.7104], ["Al", 0.9947, 0.6372, 0.8214], ["O", 0.6819, 0.5295, 0.9317], ["Al", 0.9711, 0.8086, 0.6322], ["Al", 0.2249, 0.0227, 0.8237], ["Al", 0.4678, 0.4913, 0.8324], ["O", 0.6154, 0.2084, 0.7994], ["O", 0.5076, 0.1309, 0.7029], ["Al", 0.0486, 0.3117, 0.6236], ["Al", 0.0538, 0.883, 0.9488], ["Al", 0.8345, 0.0969, 0.8618], ["O", 0.3373, 0.6617, 0.614], ["O", 0.5553, 0.795, 0.6594], ["O", 0.0029, 0.2359, 0.9732], ["O", 0.8255, 0.6877, 0.6109], ["Al", 0.6625, 0.9231, 0.6836], ["Al", 0.8508, 0.173, 0.6543], ["Al", 0.9147, 0.9145, 0.8951], ["Al", 0.4956, 0.275, 0.7197], ["O", 0.4751, 0.9598, 0.9615], ["O", 0.1024, 0.4746, 0.6409], ["Al", 0.3239, 0.8206, 0.9467], ["O", 0.419, 0.0818, 0.834], ["O", 0.9041, 0.8231, 0.8663], ["Al", 0.409, 0.4323, 0.8939], ["Al", 0.6842, 0.4447, 0.6737], ["N", 0.8526, 0.8323, 0.6555], ["Al", 0.5139, 0.3301, 0.6234], ["O", 0.9985, 0.2273, 0.8465], ["O", 0.3125, 0.4728, 0.6602], ["O", 0.1727, 0.6447, 0.7449], ["N", 0.3492, 0.1599, 0.6129], ["N", 0.0831, 0.745, 0.6515], ["Al", 0.1693, 0.1461, 0.6276], ["Al", 0.7327, 0.6982, 0.9417], ["Al", 0.7742, 0.7161, 0.6855], ["O", 0.5715, 0.2835, 0.9645], ["Al", 0.9815, 0.6024, 0.6759], ["O", 0.4923, 0.3869, 0.8076], ["Ba", 0.1067, 0.2214, 0.9278], ["O", 0.8079, 0.865, 0.8107], ["O", 0.1144, 0.8757, 0.7578], ["Al", 0.436, 0.6031, 0.9491], ["O", 0.8838, 0.6528, 0.6956], ["N", 0.2915, 0.1305, 0.7914], ["N", 0.3828, 0.9668, 0.6545], ["O", 0.8385, 0.4668, 0.6559], ["O", 0.9039, 0.0698, 0.8928], ["N", 0.4447, 0.0068, 0.7567], ["Al", 0.4703, 0.2195, 0.8075], ["Al", 0.5055, 0.8311, 0.6277], ["Al", 0.2997, 0.4126, 0.727], ["O", 0.5116, 0.6598, 0.8247], ["O", 0.8363, 0.6311, 0.8266], ["O", 0.1076, 0.5592, 0.6899], ["O", 0.1704, 0.8268, 0.9612], ["N", 0.1462, 0.2964, 0.7044], ["O", 0.615, 0.7373, 0.961], ["Al", 0.2412, 0.6647, 0.7127], ["O", 0.0983, 0.0351, 0.9669], ["Al", 0.6448, 0.8345, 0.8249], ["O", 0.517, 0.4704, 0.865], ["Al", 0.3418, 0.4927, 0.6246], ["Al", 0.2403, 0.1911, 0.6991], ["Al", 0.878, 0.2251, 0.7673], ["Al", 0.5349, 0.1173, 0.6675], ["Al", 0.436, 0.9685, 0.7195], ["O", 0.7067, 0.0773, 0.7701], ["O", 0.5015, 0.9697, 0.6077], ["O", 0.0847, 0.6536, 0.7926], ["Al", 0.1467, 0.6565, 0.626], ["Al", 0.3151, 0.311, 0.791], ["O", 0.3422, 0.8604, 0.9121], ["N", 0.8608, 0.251, 0.6165], ["O", 0.9416, 0.1536, 0.7438], ["O", 0.7695, 0.8014, 0.9139], ["Al", 0.6239, 0.186, 0.7633], ["O", 0.5345, 0.7756, 0.7619], ["O", 0.5756, 0.3143, 0.7529], ["N", 0.0153, 0.1626, 0.6456], ["O", 0.8832, 0.7514, 0.9627], ["Al", 0.5449, 0.928, 0.7743], ["O", 0.2168, 0.826, 0.606]]}, "structure_after_r2scan": {"lattice_angstrom": [[9.567, 5.524, 0.0], [-9.567, 5.524, 0.0], [0.0, 0.0, 49.017]], "sites_fractional": [["Ga", 0.0028, 0.5063, 0.569], ["Ga", 0.1739, 0.8334, 0.5701], ["Ga", 0.0071, 0.9961, 0.5745], ["Ga", 0.1774, 0.3327, 0.5712], ["Ga", 0.3389, 0.6681, 0.5719], ["Ga", 0.3358, 0.1688, 0.5736], ["Ga", 0.5064, 0.504, 0.5747], ["Ga", 0.6711, 0.832, 0.5731], ["Ga", 0.507, 0.9986, 0.5702], ["Ga", 0.6659, 0.3354, 0.5695], ["Ga", 0.8347, 0.6655, 0.5735], ["Ga", 0.8371, 0.1804, 0.578], ["N", 0.1745, 0.6674, 0.5579], ["N", 0.3404, 0.0039, 0.5589], ["N", 0.1676, 0.1611, 0.5589], ["N", 0.341, 0.5043, 0.5591], ["N", 0.5052, 0.8317, 0.5586], ["N", 0.499, 0.3356, 0.5589], ["N", 0.6713, 0.6679, 0.5593], ["N", 0.8398, 0.0072, 0.5635], ["N", 0.6723, 0.1691, 0.5597], ["N", 0.8333, 0.5019, 0.5577], ["N", 0.0031, 0.8301, 0.5596], ["N", 0.0056, 0.3365, 0.5602], ["Ga", 0.1683, 0.6669, 0.5186], ["Ga", 0.3345, 0.0017, 0.5193], ["Ga", 0.1667, 0.1652, 0.5195], ["Ga", 0.3351, 0.5009, 0.5196], ["Ga", 0.5006, 0.8324, 0.5191], ["Ga", 0.4987, 0.3339, 0.5195], ["Ga", 0.6667, 0.6661, 0.5199], ["Ga", 0.8348, 0.0021, 0.5214], ["Ga", 0.6685, 0.1671, 0.5196], ["Ga", 0.8329, 0.5012, 0.5186], ["Ga", 0.9995, 0.8327, 0.5198], ["Ga", 0.0002, 0.3325, 0.5201], ["N", 0.0, 0.5, 0.5064], ["N", 0.1667, 0.8333, 0.5064], ["N", 0.0, 0.0, 0.5064], ["N", 0.1667, 0.3333, 0.5064], ["N", 0.3333, 0.6667, 0.5064], ["N", 0.3333, 0.1667, 0.5064], ["N", 0.5, 0.5, 0.5064], ["N", 0.6667, 0.8333, 0.5064], ["N", 0.5, 0.0, 0.5064], ["N", 0.6667, 0.3333, 0.5064], ["N", 0.8333, 0.6667, 0.5064], ["N", 0.8333, 0.1667, 0.5064], ["Ga", 0.0, 0.5, 0.4664], ["Ga", 0.1667, 0.8333, 0.4664], ["Ga", 0.0, 0.0, 0.4664], ["Ga", 0.1667, 0.3333, 0.4664], ["Ga", 0.3333, 0.6667, 0.4664], ["Ga", 0.3333, 0.1667, 0.4664], ["Ga", 0.5, 0.5, 0.4664], ["Ga", 0.6667, 0.8333, 0.4664], ["Ga", 0.5, 0.0, 0.4664], ["Ga", 0.6667, 0.3333, 0.4664], ["Ga", 0.8333, 0.6667, 0.4664], ["Ga", 0.8333, 0.1667, 0.4664], ["N", 0.1667, 0.6667, 0.4534], ["N", 0.3333, 1.0, 0.4534], ["N", 0.1667, 0.1667, 0.4534], ["N", 0.3333, 0.5, 0.4534], ["N", 0.5, 0.8333, 0.4534], ["N", 0.5, 0.3333, 0.4534], ["N", 0.6667, 0.6667, 0.4534], ["N", 0.8333, 1.0, 0.4534], ["N", 0.6667, 0.1667, 0.4534], ["N", 0.8333, 0.5, 0.4534], ["N", 0.0, 0.8333, 0.4534], ["N", 1.0, 0.3333, 0.4534], ["Ga", 0.1667, 0.6667, 0.4135], ["Ga", 0.3333, 1.0, 0.4135], ["Ga", 0.1667, 0.1667, 0.4135], ["Ga", 0.3333, 0.5, 0.4135], ["Ga", 0.5, 0.8333, 0.4135], ["Ga", 0.5, 0.3333, 0.4135], ["Ga", 0.6667, 0.6667, 0.4135], ["Ga", 0.8333, 1.0, 0.4135], ["Ga", 0.6667, 0.1667, 0.4135], ["Ga", 0.8333, 0.5, 0.4135], ["Ga", 0.0, 0.8333, 0.4135], ["Ga", 1.0, 0.3333, 0.4135], ["N", 0.0, 0.5, 0.4004], ["N", 0.1667, 0.8333, 0.4004], ["N", 0.0, 0.0, 0.4004], ["N", 0.1667, 0.3333, 0.4004], ["N", 0.3333, 0.6667, 0.4004], ["N", 0.3333, 0.1667, 0.4004], ["N", 0.5, 0.5, 0.4004], ["N", 0.6667, 0.8333, 0.4004], ["N", 0.5, 0.0, 0.4004], ["N", 0.6667, 0.3333, 0.4004], ["N", 0.8333, 0.6667, 0.4004], ["N", 0.8333, 0.1667, 0.4004], ["Ga", 0.0, 0.5, 0.3605], ["Ga", 0.1667, 0.8333, 0.3605], ["Ga", 0.0, 0.0, 0.3605], ["Ga", 0.1667, 0.3333, 0.3605], ["Ga", 0.3333, 0.6667, 0.3605], ["Ga", 0.3333, 0.1667, 0.3605], ["Ga", 0.5, 0.5, 0.3605], ["Ga", 0.6667, 0.8333, 0.3605], ["Ga", 0.5, 0.0, 0.3605], ["Ga", 0.6667, 0.3333, 0.3605], ["Ga", 0.8333, 0.6667, 0.3605], ["Ga", 0.8333, 0.1667, 0.3605], ["N", 0.1667, 0.6667, 0.3474], ["N", 0.3333, 1.0, 0.3474], ["N", 0.1667, 0.1667, 0.3474], ["N", 0.3333, 0.5, 0.3474], ["N", 0.5, 0.8333, 0.3474], ["N", 0.5, 0.3333, 0.3474], ["N", 0.6667, 0.6667, 0.3474], ["N", 0.8333, 1.0, 0.3474], ["N", 0.6667, 0.1667, 0.3474], ["N", 0.8333, 0.5, 0.3474], ["N", 0.0, 0.8333, 0.3474], ["N", 1.0, 0.3333, 0.3474], ["H", 0.3333, 1.0, 0.3266], ["H", 0.1667, 0.1667, 0.3266], ["H", 0.3333, 0.5, 0.3266], ["H", 0.5, 0.8333, 0.3266], ["H", 0.6667, 0.6667, 0.3266], ["H", 0.6667, 0.1667, 0.3266], ["H", 0.8333, 0.5, 0.3266], ["H", 0.0, 0.8333, 0.3266], ["H", 1.0, 0.3333, 0.3266], ["Ga", 0.9978, 0.504, 0.0067], ["Ga", 0.1655, 0.8356, 0.9994], ["Ga", 0.005, 0.0046, 0.9992], ["Ga", 0.1451, 0.3269, 0.0002], ["Ga", 0.3252, 0.6638, 0.9977], ["Ga", 0.3291, 0.1659, 0.0048], ["Ga", 0.4866, 0.4891, 0.0011], ["Ga", 0.6506, 0.8146, 0.9976], ["Ga", 0.4993, 0.9952, 0.9968], ["Ga", 0.6534, 0.3236, 0.9974], ["Ga", 0.8355, 0.6753, 0.9992], ["Ga", 0.8503, 0.1728, 0.999], ["N", 0.1644, 0.671, 0.0137], ["N", 0.3331, 0.0005, 0.0126], ["N", 0.1652, 0.1718, 0.0144], ["N", 0.3207, 0.4942, 0.0127], ["N", 0.4962, 0.8281, 0.0127], ["N", 0.4959, 0.3302, 0.0149], ["N", 0.6615, 0.6568, 0.0129], ["N", 0.827, 0.9902, 0.0101], ["N", 0.6715, 0.1643, 0.01], ["N", 0.8255, 0.4992, 0.0101], ["N", 0.0009, 0.8349, 0.0137], ["N", 0.9942, 0.3409, 0.0173], ["Ga", 0.1688, 0.6688, 0.0535], ["Ga", 0.3338, 0.9991, 0.0528], ["Ga", 0.166, 0.1676, 0.0537], ["Ga", 0.331, 0.4995, 0.0523], ["Ga", 0.5, 0.8327, 0.052], ["Ga", 0.5001, 0.334, 0.0539], ["Ga", 0.6661, 0.666, 0.0526], ["Ga", 0.8315, 0.9975, 0.0515], ["Ga", 0.6675, 0.1657, 0.0511], ["Ga", 0.83, 0.4997, 0.0526], ["Ga", 0.0006, 0.8338, 0.0529], ["Ga", 0.9997, 0.3331, 0.0554], ["N", 0.0, 0.5, 0.066], ["N", 0.1667, 0.8333, 0.066], ["N", 0.0, 0.0, 0.066], ["N", 0.1667, 0.3333, 0.066], ["N", 0.3333, 0.6667, 0.066], ["N", 0.3333, 0.1667, 0.066], ["N", 0.5, 0.5, 0.066], ["N", 0.6667, 0.8333, 0.066], ["N", 0.5, 0.0, 0.066], ["N", 0.6667, 0.3333, 0.066], ["N", 0.8333, 0.6667, 0.066], ["N", 0.8333, 0.1667, 0.066], ["Ga", 0.0, 0.5, 0.106], ["Ga", 0.1667, 0.8333, 0.106], ["Ga", 0.0, 0.0, 0.106], ["Ga", 0.1667, 0.3333, 0.106], ["Ga", 0.3333, 0.6667, 0.106], ["Ga", 0.3333, 0.1667, 0.106], ["Ga", 0.5, 0.5, 0.106], ["Ga", 0.6667, 0.8333, 0.106], ["Ga", 0.5, 0.0, 0.106], ["Ga", 0.6667, 0.3333, 0.106], ["Ga", 0.8333, 0.6667, 0.106], ["Ga", 0.8333, 0.1667, 0.106], ["N", 0.1667, 0.6667, 0.119], ["N", 0.3333, 1.0, 0.119], ["N", 0.1667, 0.1667, 0.119], ["N", 0.3333, 0.5, 0.119], ["N", 0.5, 0.8333, 0.119], ["N", 0.5, 0.3333, 0.119], ["N", 0.6667, 0.6667, 0.119], ["N", 0.8333, 1.0, 0.119], ["N", 0.6667, 0.1667, 0.119], ["N", 0.8333, 0.5, 0.119], ["N", 0.0, 0.8333, 0.119], ["N", 1.0, 0.3333, 0.119], ["Ga", 0.1667, 0.6667, 0.159], ["Ga", 0.3333, 1.0, 0.159], ["Ga", 0.1667, 0.1667, 0.159], ["Ga", 0.3333, 0.5, 0.159], ["Ga", 0.5, 0.8333, 0.159], ["Ga", 0.5, 0.3333, 0.159], ["Ga", 0.6667, 0.6667, 0.159], ["Ga", 0.8333, 1.0, 0.159], ["Ga", 0.6667, 0.1667, 0.159], ["Ga", 0.8333, 0.5, 0.159], ["Ga", 0.0, 0.8333, 0.159], ["Ga", 1.0, 0.3333, 0.159], ["N", 0.0, 0.5, 0.172], ["N", 0.1667, 0.8333, 0.172], ["N", 0.0, 0.0, 0.172], ["N", 0.1667, 0.3333, 0.172], ["N", 0.3333, 0.6667, 0.172], ["N", 0.3333, 0.1667, 0.172], ["N", 0.5, 0.5, 0.172], ["N", 0.6667, 0.8333, 0.172], ["N", 0.5, 0.0, 0.172], ["N", 0.6667, 0.3333, 0.172], ["N", 0.8333, 0.6667, 0.172], ["N", 0.8333, 0.1667, 0.172], ["Ga", 0.0, 0.5, 0.2119], ["Ga", 0.1667, 0.8333, 0.2119], ["Ga", 0.0, 0.0, 0.2119], ["Ga", 0.1667, 0.3333, 0.2119], ["Ga", 0.3333, 0.6667, 0.2119], ["Ga", 0.3333, 0.1667, 0.2119], ["Ga", 0.5, 0.5, 0.2119], ["Ga", 0.6667, 0.8333, 0.2119], ["Ga", 0.5, 0.0, 0.2119], ["Ga", 0.6667, 0.3333, 0.2119], ["Ga", 0.8333, 0.6667, 0.2119], ["Ga", 0.8333, 0.1667, 0.2119], ["N", 0.1667, 0.6667, 0.225], ["N", 0.3333, 1.0, 0.225], ["N", 0.1667, 0.1667, 0.225], ["N", 0.3333, 0.5, 0.225], ["N", 0.5, 0.8333, 0.225], ["N", 0.5, 0.3333, 0.225], ["N", 0.6667, 0.6667, 0.225], ["N", 0.8333, 1.0, 0.225], ["N", 0.6667, 0.1667, 0.225], ["N", 0.8333, 0.5, 0.225], ["N", 0.0, 0.8333, 0.225], ["N", 1.0, 0.3333, 0.225], ["H", 0.3333, 1.0, 0.2458], ["H", 0.1667, 0.1667, 0.2458], ["H", 0.3333, 0.5, 0.2458], ["H", 0.5, 0.8333, 0.2458], ["H", 0.6667, 0.6667, 0.2458], ["H", 0.6667, 0.1667, 0.2458], ["H", 0.8333, 0.5, 0.2458], ["H", 0.0, 0.8333, 0.2458], ["H", 1.0, 0.3333, 0.2458], ["Al", 0.8377, 0.4148, 0.622], ["N", 0.2031, 0.3289, 0.609], ["Ba", 0.5253, 0.8096, 0.8963], ["O", 0.8436, 0.0364, 0.6899], ["O", 0.2205, 0.3291, 0.8821], ["Ba", 0.755, 0.4999, 0.8725], ["O", 0.2819, 0.3917, 0.7628], ["O", 0.4299, 0.4412, 0.9645], ["Al", 0.2643, 0.0276, 0.7583], ["O", 0.5604, 0.2989, 0.6564], ["Al", 0.8775, 0.7944, 0.8327], ["Al", 0.3551, 0.9953, 0.6203], ["N", 0.4018, 0.3689, 0.7047], ["Al", 0.5234, 0.3766, 0.9425], ["O", 0.2675, 0.8469, 0.7039], ["Al", 0.1514, 0.2529, 0.8505], ["Ba", 0.2483, 0.5815, 0.7902], ["O", 0.9469, 0.3124, 0.7962], ["N", 0.6182, 0.5804, 0.6664], ["N", 0.7335, 0.194, 0.8485], ["O", 0.6702, 0.0937, 0.6641], ["O", 0.2864, 0.1308, 0.7285], ["Al", 0.4467, 0.5252, 0.6837], ["Al", 0.2146, 0.9126, 0.6728], ["O", 0.5472, 0.9116, 0.7119], ["Al", 0.9491, 0.2025, 0.7091], ["O", 0.537, 0.9212, 0.8112], ["Al", 0.53, 0.7521, 0.7267], ["O", 0.1676, 0.1035, 0.8482], ["O", 0.6796, 0.9206, 0.8557], ["Al", 0.1227, 0.4213, 0.6761], ["O", 0.8636, 0.6096, 0.7522], ["Al", 0.9639, 0.0159, 0.6669], ["N", 0.3019, 0.647, 0.9601], ["O", 0.0617, 0.8398, 0.8263], ["Ba", 0.2953, 0.0372, 0.8904], ["Al", 0.5814, 0.0889, 0.8273], ["O", 0.6688, 0.4023, 0.7084], ["O", 0.972, 0.4975, 0.8408], ["O", 0.672, 0.3654, 0.6069], ["Al", 0.7462, 0.4435, 0.7411], ["O", 0.4054, 0.2901, 0.9157], ["O", 0.4222, 0.5566, 0.9148], ["O", 0.039, 0.9242, 0.9145], ["O", 0.7873, 0.3141, 0.7503], ["O", 0.0529, 0.9785, 0.6115], ["O", 0.9268, 0.3018, 0.6815], ["O", 0.258, 0.3713, 0.8231], ["N", 0.1535, 0.0555, 0.6714], ["N", 0.5098, 0.5036, 0.6142], ["Al", 0.6757, 0.6848, 0.6322], ["Al", 0.0456, 0.6946, 0.7591], ["Ba", 0.8572, 0.8681, 0.7588], ["N", 0.3689, 0.6041, 0.7127], ["O", 0.6371, 0.8029, 0.6103], ["Al", 0.9053, 0.3206, 0.8304], ["O", 0.9873, 0.5576, 0.6048], ["O", 0.687, 0.7698, 0.7127], ["Al", 0.9815, 0.6349, 0.821], ["O", 0.6674, 0.5259, 0.9297], ["Al", 0.9669, 0.8149, 0.6327], ["Al", 0.2028, 0.0138, 0.8234], ["Al", 0.4493, 0.4838, 0.8326], ["O", 0.5974, 0.2055, 0.8], ["O", 0.5008, 0.1367, 0.7034], ["Al", 0.0475, 0.3183, 0.6235], ["Al", 0.0386, 0.8715, 0.9482], ["Al", 0.8182, 0.0946, 0.8616], ["O", 0.3443, 0.664, 0.6127], ["O", 0.5519, 0.8106, 0.6588], ["O", 0.9992, 0.2336, 0.9729], ["O", 0.8247, 0.6921, 0.611], ["Al", 0.6522, 0.9411, 0.6825], ["Al", 0.8466, 0.1833, 0.6538], ["Al", 0.8882, 0.8989, 0.8948], ["Al", 0.4856, 0.2785, 0.72], ["O", 0.4579, 0.9525, 0.9619], ["O", 0.1015, 0.4835, 0.6402], ["Al", 0.3107, 0.8117, 0.9465], ["O", 0.3984, 0.0734, 0.8339], ["O", 0.8649, 0.7909, 0.8678], ["Al", 0.3923, 0.4142, 0.8939], ["Al", 0.6871, 0.4597, 0.6748], ["N", 0.8467, 0.837, 0.6555], ["Al", 0.5124, 0.3352, 0.6237], ["O", 0.9821, 0.224, 0.8462], ["O", 0.308, 0.4774, 0.66], ["O", 0.1599, 0.6446, 0.7443], ["N", 0.3491, 0.1639, 0.6128], ["N", 0.0788, 0.7531, 0.6518], ["Al", 0.1655, 0.1476, 0.6293], ["Al", 0.7182, 0.6924, 0.9412], ["Al", 0.7649, 0.7234, 0.6858], ["O", 0.5758, 0.2865, 0.964], ["Al", 0.9768, 0.6073, 0.6756], ["O", 0.4732, 0.3811, 0.8074], ["Ba", 0.0832, 0.2028, 0.9264], ["O", 0.7893, 0.8555, 0.8117], ["O", 0.101, 0.8752, 0.757], ["Al", 0.4208, 0.5888, 0.9494], ["O", 0.8656, 0.6457, 0.6937], ["N", 0.2709, 0.125, 0.7913], ["N", 0.3782, 0.9812, 0.6552], ["O", 0.8353, 0.4729, 0.6553], ["O", 0.8951, 0.0618, 0.8907], ["N", 0.4315, 0.0074, 0.7568], ["Al", 0.4494, 0.2122, 0.8076], ["Al", 0.5062, 0.8313, 0.6261], ["Al", 0.2907, 0.4176, 0.7271], ["O", 0.4937, 0.6549, 0.8265], ["O", 0.8175, 0.6177, 0.8256], ["O", 0.1038, 0.5667, 0.6893], ["O", 0.1564, 0.817, 0.961], ["N", 0.1379, 0.3021, 0.7041], ["O", 0.5981, 0.7191, 0.9626], ["Al", 0.2347, 0.6703, 0.7127], ["O", 0.0862, 0.0252, 0.966], ["Al", 0.6272, 0.8298, 0.8248], ["O", 0.4989, 0.4567, 0.8648], ["Al", 0.342, 0.4961, 0.6246], ["Al", 0.2317, 0.1972, 0.699], ["Al", 0.8643, 0.2251, 0.7669], ["Al", 0.5299, 0.1318, 0.668], ["Al", 0.4284, 0.9735, 0.7196], ["O", 0.6934, 0.0787, 0.7704], ["O", 0.5003, 0.972, 0.6079], ["O", 0.0722, 0.6546, 0.7921], ["Al", 0.138, 0.6619, 0.6265], ["Al", 0.2967, 0.3068, 0.791], ["O", 0.324, 0.8477, 0.9119], ["N", 0.8604, 0.2596, 0.6155], ["O", 0.9278, 0.1551, 0.743], ["O", 0.747, 0.811, 0.9165], ["Al", 0.6103, 0.1877, 0.7639], ["O", 0.5244, 0.7781, 0.7618], ["O", 0.562, 0.3156, 0.7534], ["N", 0.0055, 0.1658, 0.6448], ["O", 0.8691, 0.7409, 0.9623], ["Al", 0.5321, 0.9291, 0.7742], ["O", 0.2187, 0.8283, 0.6063]]}, "definitions": "The barrier for holes is the channel's valence edge less the insulator's, and that for electrons is the insulator's conduction edge less the channel's. By our own rule, the glass's valence edge passes over one filled level for every 20 anions, which in oxides usually puts it 0.2 to 0.7 eV under the highest, and with nitrogen can put it further. Its conduction edge passes over up to as many empty levels that are spread over fewer than ten atoms.", "run_times": ["r²SCAN and HSE06 on the channel's crystal (4 atoms): 11 s on 16 vCPUs (Intel Xeon).", "melt, quench and vibrations of the glass with PET-MAD, 6 runs (123 atoms): 1,304 to 2,643 s each on 4 vCPUs (AMD EPYC, Intel Xeon).", "r²SCAN relaxation of the glass in the DFT code, 6 runs (123 atoms): 203 to 426 s each on 16 vCPUs (AMD EPYC, Intel Xeon).", "levels of the glass in the DFT code, once with HSE06 and twice with dielectric-dependent PBE0, 6 runs (123 atoms): 145 to 244 s each on 16 vCPUs (AMD EPYC).", "melt and quench of the insulator on the channel with PET-MAD, 10 runs (308 atoms): 879 to 1,975 s each on 16 vCPUs (AMD EPYC, Intel Xeon).", "r²SCAN relaxation of the stack in the DFT code, 10 runs (398 atoms): 389 to 859 s each on 16 vCPUs (AMD EPYC, Intel Xeon)."]}